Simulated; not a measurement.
{"formula": "Sb2TeS5", "space_group": "Cmcm", "property": "Bader charges", "method": {"name": "r²SCAN+rVV10, with Bader's analysis of the density", "program": "our DFT code", "known_error": "In our tests on over 100 crystals, our DFT code's and VASP's mean charges of an element differed by 0.01 e in the median, and by about 0.3 e at most, in perchlorates, where our DFT code's match a calculation with all the electrons."}, "notes": ["Sites are numbered by element in the order of the structure's list, and are given only where an element's atoms differ by 0.05 e or more.", "A Bader charge is not an oxidation state: in a salt it's usually smaller, and in an alloy it also counts how the atoms share the space.", "Our own script averages the atoms' charges, and gives any maximum of the density on a bond between two like atoms of a non-metal or metalloid to those atoms.", "The values leave out spin–orbit coupling.", "The remaining notes are on the crystal's structure and ground state.", "The ground state's two gaps alone don't show whether spin–orbit coupling has inverted the bands.", "Without spin–orbit coupling, a narrow gap in r²SCAN+rVV10 of a compound of Sb, Te, Hg or Tl can be too wide as well as too narrow."], "values": {"mean_charges_e": {"Sb": 1.32, "Te": 1.24, "S": -0.78}, "charges_of_unlike_sites_e": {"S1": -0.75, "S2": -0.71, "S3": -0.86}, "mean_basin_volumes_Å3": {"Sb": 23.4, "Te": 22.2, "S": 29.9}}, "structure": {"cell": {"a": 5.376, "b": 14.383, "c": 12.362}, "sites": [["Sb", "8f", 0, 0.1677, 0.0648], ["Te", "4c", 0, 0.8305, 0.25], ["S", "4c", 0, 0.289, 0.25], ["S", "8f", 0, 0.0589, 0.609], ["S", "8f", 0, 0.3082, 0.5488]], "relaxed_in": "r²SCAN+rVV10", "starting_structure": "a calculated one from the Alexandria database"}, "ground_state": {"method": "r²SCAN+rVV10", "program": "our DFT code", "energy_above_hull_meV_per_atom": 120, "magnetic_order": "none"}, "notes_on_the_results": {"notes": ["The basins leave out 9% of the cell, where the density is under 0.001 electrons per bohr³."]}, "run_times": {"this_property": ["Our DFT code, r²SCAN+rVV10 single point with Bader charges (16 atoms, 80 k-points): 12 s on 16 vCPUs (AMD EPYC)."]}}